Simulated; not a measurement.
{"material": "amorphous Ga₇₄Sn₂₆ oxide", "nominal_atomic_percent": {"Ga": 28.14, "O": 61.98, "Sn": 9.89}, "how_its_cells_were_made": "The learned potential PET-MAD-S 1.6 cooled 6 melts of about 100 atoms (starting temperature 3300 to 4100 K) at 72 to 90 K/ps, with its pressure corrected to DFT's, to 45% of their starting temperature, and then to 300 K in a few ps. VASP, in r²SCAN+rVV10 without spin, then relaxed each glass's atoms and volume at 0 K. Springs kept the hot anions from pairing. So fast a quench leaves more disorder than a real glass has, and the composition may really crystallise or unmix.", "cell": "Number 6 of 6. One cell's values scatter about the glass's.", "atoms_in_the_cell": {"Ga": 28, "O": 62, "Sn": 10}, "structure": {"method": "A learned potential's quench, last relaxed in r²SCAN+rVV10 by our DFT code.", "cubic_cell_side_angstrom": 10.652, "positions_angstrom": {"Ga": [[7.14, 5.42, 5.49], [0.41, 10.38, 6.29], [8.51, 8.2, 6.75], [1.06, 1.62, 1.26], [3.71, 7.43, 3.51], [3.74, 1.91, 6.63], [1.06, 2.01, 8.91], [2.04, 7.41, 9.86], [4.22, 5.36, 5.81], [10.31, 6.28, 8.49], [7.63, 9.9, 10.04], [7.45, 0.34, 7.43], [6.65, 1.73, 1.8], [7.82, 1.55, 4.71], [3.91, 0.31, 0.84], [2.17, 4.62, 0.38], [1.97, 8.99, 1.89], [6.16, 9.62, 3.12], [5.77, 8.37, 5.89], [1.95, 4.26, 6.79], [9.85, 5.14, 5.84], [9.61, 9.79, 2.15], [10.01, 5.3, 0.57], [6.76, 3.41, 7.24], [5.03, 7.91, 0.91], [8.22, 4.18, 2.41], [5.12, 4.55, 1.15], [4.49, 5.31, 8.95]], "O": [[2.91, 4.23, 5.14], [3.4, 5.3, 7.45], [5.16, 8.13, 7.57], [5.02, 1.77, 0.94], [7.0, 1.74, 6.34], [0.32, 8.7, 2.85], [9.45, 0.95, 5.38], [0.63, 7.94, 8.59], [3.14, 5.93, 10.07], [1.18, 8.7, 0.25], [9.98, 8.93, 5.87], [9.2, 9.35, 0.37], [6.6, 3.58, 1.74], [0.6, 5.39, 7.04], [6.15, 0.12, 8.85], [0.78, 0.15, 8.07], [3.68, 0.03, 6.99], [3.46, 4.55, 1.96], [2.28, 0.21, 1.55], [2.04, 6.53, 4.03], [4.96, 2.71, 7.72], [6.78, 0.78, 3.35], [0.31, 3.93, 4.81], [5.74, 4.38, 5.91], [0.1, 0.96, 10.39], [5.76, 6.16, 0.4], [6.49, 8.48, 10.47], [7.18, 2.8, 9.02], [9.07, 6.48, 7.1], [7.31, 9.58, 6.33], [1.81, 2.83, 10.57], [2.17, 2.58, 7.47], [8.24, 8.43, 8.65], [3.74, 0.65, 9.65], [4.6, 6.93, 5.02], [6.2, 5.61, 8.3], [5.14, 9.59, 4.69], [1.4, 2.64, 2.81], [8.13, 9.1, 3.05], [7.26, 5.26, 3.68], [8.69, 2.78, 3.58], [9.77, 6.51, 4.43], [8.75, 0.32, 8.78], [3.68, 8.5, 9.94], [8.28, 4.18, 6.24], [10.17, 2.98, 8.64], [8.9, 5.89, 9.76], [7.26, 7.28, 5.38], [7.68, 1.0, 0.45], [5.97, 7.72, 2.73], [3.95, 1.57, 4.87], [10.3, 0.8, 2.41], [1.84, 8.99, 5.83], [5.11, 9.8, 1.56], [9.29, 3.53, 0.84], [2.93, 9.13, 3.48], [1.34, 0.78, 5.08], [0.72, 5.68, 9.97], [0.91, 5.13, 1.72], [3.34, 7.52, 1.69], [8.77, 5.95, 1.82], [4.64, 3.86, 10.11]], "Sn": [[10.59, 9.66, 9.55], [0.62, 7.86, 4.67], [10.63, 1.98, 4.1], [7.19, 6.83, 9.52], [5.31, 2.04, 9.57], [3.19, 10.39, 4.97], [4.39, 9.66, 8.53], [7.93, 7.1, 3.25], [1.85, 4.54, 3.4], [8.94, 2.2, 9.95]]}}, "density": {"method": "The volume that VASP's r²SCAN+rVV10 gave after the learned potential's quench.", "known_error": "It was 4% from the measured density (root mean square) in 45 oxide glasses and dense films.", "g_per_cm3": 5.68}, "thermal_conductivity": {"method": "Calculated by the harmonic theory of Allen and Feldman, in r²SCAN+rVV10 without spin, by our plane-wave PAW DFT code. That relaxed the cell's atoms again at its volume, to 0.003 eV/Å, and found its force constants by perturbation theory, at 500 eV and Γ. They were interpolated to 4×4×4 wavevectors, with the long-ranged forces of the Born charges. A mode's diffusivity sums its couplings to the others by the heat flux, and we gave that sum's delta function a Gaussian's standard deviation of 1.1 meV, which is four spacings of the lower half of the modes. The modes have Bose–Einstein statistics, and the structure is frozen at every temperature. Anharmonicity, the long free paths of sound waves, any electrons' heat and a film's interfaces are left out.", "known_error": "It usually reads low, and it failed its check on films. For about 55 bulk oxide glasses at room temperature, it gave a median 0.8 of the measured value, and 0.65 to 1.1 for eight in ten. About a quarter of those were measured as diffusivities, which we multiplied by our own heat capacities. For 19 oxide and nitride films the median was 0.8 too, but that range was 0.5 to 1.6, and it predicted the changes between one laboratory's films no better than assuming none. In–Zn and In–Ga–Zn oxides read 0.45 to 0.75, and no oxide of Hf or Zr could be checked. Other temperatures are nearly unchecked, and the cold values can be much lower still, as Si₃N₄'s was at 100 K.", "at_300_k_w_per_m_k": 0.869, "along_x_y_and_z_at_300_k_w_per_m_k": [0.863, 0.889, 0.855], "by_temperature_w_per_m_k": {"100 K": 0.467, "150 K": 0.627, "200 K": 0.737, "250 K": 0.814, "300 K": 0.869, "400 K": 0.938, "500 K": 0.976, "600 K": 0.999}}, "dielectric_response": {"method": "Perturbation theory in r²SCAN+rVV10 by our DFT code, on a shifted 2×2×2 mesh, with the ions' part from the harmonic modes at Γ. One soft mode can dominate that part in a cell.", "known_error": "These weren't themselves checked against measurements. In 356 oxide cells both constants were a median 2% above those of a method in VASP, whose static constant erred by about 25% against measured oxides. That one was 1.6 to 1.8 times too high for five of nine films with much La or Zr, and only 0.4 to 0.6 of the four highest measured constants, those of Nb₂O₅, SrTa₂O₆, LaLuO₃ and a bismuth borate.", "electronic_dielectric_constant": 3.81, "static_dielectric_constant": 12.6, "mean_born_charges_e": {"Ga": 3.02, "O": -2.0, "Sn": 3.96}}, "run_times": ["r²SCAN+rVV10 relaxation, perturbation theory with a field and Allen–Feldman sums in our DFT code (100 atoms): 541 s on 16 vCPUs (AMD EPYC)."]}